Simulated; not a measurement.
{"formula": "Zn2SnO4", "space_group": "P4_122", "property": "a dopant's or impurity's charge states, levels and formation energy", "of": {"defect": "Ge on Sn's site"}, "series": ["Guests on Sn's site in Zn2SnO4 (P4_122)", "Ge on Sn's site in different crystals"], "results": {"r²SCAN": {"method": {"name": "r²SCAN supercell at one k-point, searched from several starting structures in PBEsol, corrected for its size, and set against HSE06's band edges, with the energies of the states that are stable or nearly so from a larger supercell of 280 atoms", "program": "VASP 6.6.1 for the supercells and the alignment of the band edges, and our DFT code for the host's permittivities, gap in HSE06 and competing phases, with our own scripts for the search, the relaxations and the size correction", "known_error": "As it's run here, against 16 measured levels of s and p elements on a site (12 in Si or Ge), this method was 0.09 eV off on average, or 7% of the gap (34% at worst), where guessing mid-gap is 31% off. That passed our mark. It gave no value for 2 more. The tests of the method as it's run here weren't blind: the calculation, and our rules for which values count, were refined after results on those cases had been seen, though nothing was fitted to them. Formation energies were checked only for 8 interstitial 3d metals in Si, and were 0.43 eV (16%) from measured ones on average, and mostly too low.", "formation_energies": "They are VASP's, all raised by 0.10 eV, which is our DFT code's difference from it on single points at a charge of 0, each with its own elements. That is because VASP's PAW files here are lighter."}, "values": {"host_band_gap_in_HSE06_eV": 3.27, "stable_charges": [0], "transition_levels": [], "formation_energy_with_fermi_level_at_valence_band_top_eV": {"0": 0.18}, "formation_energy_with_fermi_level_in_mid_gap_eV": 0.18, "growth_for_these_energies": {"favours_the_defect": "most", "chemical_potentials_from_elements_at_0_K_eV": {"Ge": -0.12, "Sn": 0.0}, "in_equilibrium_with": ["the phases into which the crystal would decompose, in its place", "solid ZnO from the Materials Project", "solid Zn₂GeO₄ from Alexandria", "solid SnO₂ from the Materials Project"]}}, "bader_charges": {"method": "Bader's partition of r²SCAN's density in our DFT code, on VASP's structures and spins, in units of e. They are usually much smaller than formal charges.", "by_the_cell's_charge": {"0": {"guest": 2.49, "atom_that_it_replaces": 2.53, "nearest_neighbours": [{"element": "O", "count": 6, "mean_charge": -1.3, "in_the_perfect_crystal": -1.31}]}}}, "second_code": {"method": "Our DFT code repeated the stable states in r²SCAN as single points on VASP's structures and spins, with its own PAW files and its own energies of the elements. It then searched each for a lower electronic state, with the spin free and the atoms held. The structures, the band edges, any change in a larger supercell and any hydrogen-like estimate are taken from the first calculation, so those aren't checked. For a localised carrier only the closed shell at its structure was repeated, since its energy is taken from that.", "formation_energy_from_the_elements_in_mid_gap": {"VASP_eV": -0.04, "dft_eV": 0.06}, "search_by_charge": {"0": "It found no state more than 0.05 eV lower."}}}, "HSE06": {"method": {"name": "HSE06 supercell at one k-point, with the atoms relaxed from where r²SCAN left them after a search in PBEsol, and also from where the other hybrid did, and corrected for its size, with r²SCAN's changes of energy in a larger supercell of 280 atoms", "program": "Our DFT code, after the semilocal runs in VASP 6.6.1, with our own scripts for the search, the relaxations and the size correction", "known_error": "As it's run here, against 18 measured levels of s and p elements on a site (13 in Si or Ge), this method was 0.08 eV off on average, or 9% of the gap (36% at worst), and mostly too high, where guessing mid-gap is 32% off. That passed our mark. The tests of the method as it's run here weren't blind: the calculation, and our rules for which values count, were refined after results on those cases had been seen, though nothing was fitted to them."}, "values": {"stable_charges": null, "transition_levels": null}}, "DD-RSH-CAM": {"method": {"name": "DD-RSH-CAM supercell at one k-point, with the atoms relaxed from where r²SCAN left them after a search in PBEsol, and corrected for its size, with r²SCAN's changes of energy in a larger supercell of 280 atoms", "program": "Our DFT code, after the semilocal runs in VASP 6.6.1, with our own scripts for the search, the relaxations and the size correction", "known_error": "As it's run here, against 16 measured levels of s and p elements on a site (13 in Si or Ge), this method was 0.10 eV off on average, or 10% of the gap (42% at worst), and mostly too high, where guessing mid-gap is 31% off. That passed our mark. It gave no value for 2 more. The tests of the method as it's run here weren't blind: the calculation, and our rules for which values count, were refined after results on those cases had been seen, though nothing was fitted to them."}, "values": {"host_band_gap_eV": 4.78, "stable_charges": null, "transition_levels": [{"charges": "+2/0", "above_valence_band_eV": null, "below_conduction_band_eV": null}]}}}, "agreement": "This defect has settled charges or levels only in r²SCAN, so no other functional confirms them.", "formation_energy_from_the_elements_in_mid_gap": {"about": "The guest comes from its element at 0 K, and any atom that it replaces returns to its own, so no compound limits their chemical potentials. The Fermi level is in the middle of HSE06's gap, and each method has its own lowest charge there. The elements have r²SCAN's structures and magnetic orders in each method, but for weak moments and moves worth under 0.05 eV, and any change that r²SCAN found in a larger supercell is added in each. Unless it's noted otherwise, the r²SCAN and rev-vdW-DF2 values are VASP's, shifted by our DFT code's difference from it on single points in r²SCAN. The HSE06 value comes from the same code and supercells as its levels, with no dispersion forces. The rev-vdW-DF2 value comes from single points in VASP on r²SCAN's structures and spins, at each charge within 0.5 eV of the lowest in r²SCAN. HSE06's and rev-vdW-DF2's formation energies haven't been checked against measurements.", "r²SCAN": {"program": "VASP, shifted towards our DFT code", "charge": 0, "energy_eV": 0.06}, "HSE06": {"no_value": "It isn't settled in this method."}, "rev-vdW-DF2": {"program": "VASP, shifted towards our DFT code", "charge": 0, "energy_eV": -0.11}, "agreement": {"on_the_sign": "too near zero to tell", "spread_eV": 0.17}}, "explaining_quantities": {"about": "These are for the first supercell, and the charges that came out stable, except those whose energy is only an estimate. Each functional relaxes from the last one's structure, and stops once it's predicted to gain under 8 meV more (16 in r²SCAN, after its first step), so distances may be a few hundredths of an Å off its own minimum, or still the last one's. One k-point can split bonds that should be equal, by as much as 6% for a soft centre in a narrow gap, and so a splitting of that size doesn't show a real distortion. A guest's move off its site may be false too. Orbitals are Kohn–Sham ones at the supercell's one k-point, which misses the band edges, and count from that functional's own valence-band top with no correction for the cell's charge, so they aren't transition levels. The nearest atoms needn't all be bonded.", "host_band_edges_on_r²SCAN's_structure_with_the_mean_potentials_aligned": {"r²SCAN": {"valence_band_top_eV": 0.0, "conduction_band_bottom_eV": 2.01}, "HSE06": {"valence_band_top_eV": -0.96, "conduction_band_bottom_eV": 2.31}}, "host_static_permittivity_in_r²SCAN_principal_values": [10.9, 10.9, 10.9], "r²SCAN": {"moments_and_shares": "within VASP's atomic spheres", "nearest_atoms_of_the_replaced_atom_Å": {"O": [2.04, 2.04, 2.08, 2.08, 2.11, 2.11]}, "by_charge": {"+1": {"is_settled": false, "nearest_atoms_Å": {"O": [1.87, 1.88, 1.93, 1.94, 1.96, 2.06]}, "guest_off_its_site_Å": 0.03, "largest_move_of_a_host_atom_Å": 0.17, "percent_of_the_trapped_carrier_on_the_guest": 0}, "0": {"nearest_atoms_Å": {"O": [1.89, 1.89, 1.94, 1.94, 1.98, 1.98]}, "guest_off_its_site_Å": 0.02, "largest_move_of_a_host_atom_Å": 0.17, "the_cell's_moment_μB": 0, "highest_filled_orbital": {"eV": -0.04, "percent_on_the_guest": 0}, "lowest_empty_orbital": {"eV": 2.72, "percent_on_the_guest": 1}}}}, "HSE06": {"moments_and_shares": "Hirshfeld's and Voronoi's, in our DFT code", "nearest_atoms_of_the_replaced_atom_Å": {"O": [2.03, 2.03, 2.07, 2.07, 2.1, 2.1]}, "by_charge": {"+2": {"is_settled": false, "nearest_atoms_Å": {"O": [1.83, 1.83, 1.89, 1.89, 1.98, 1.98]}, "guest_off_its_site_Å": 0.3, "largest_move_of_a_host_atom_Å": 0.76, "the_cell's_moment_μB": 0, "highest_filled_orbital": {"eV": -0.04, "percent_on_the_guest": 0}, "lowest_empty_orbital": {"eV": 3.89, "percent_on_the_guest": 1}}, "0": {"is_settled": false, "nearest_atoms_Å": {"O": [1.88, 1.88, 1.93, 1.93, 1.98, 1.98]}, "guest_off_its_site_Å": 0.02, "largest_move_of_a_host_atom_Å": 0.16, "the_cell's_moment_μB": 0, "highest_filled_orbital": {"eV": -0.01, "percent_on_the_guest": 0}, "lowest_empty_orbital": {"eV": 4.02, "percent_on_the_guest": 1}}}}, "DD-RSH-CAM": {"moments_and_shares": "Hirshfeld's and Voronoi's, in our DFT code", "nearest_atoms_of_the_replaced_atom_Å": {"O": [2.01, 2.02, 2.06, 2.06, 2.09, 2.09]}, "by_charge": {"+2": {"is_settled": false, "nearest_atoms_Å": {"O": [1.82, 1.82, 1.88, 1.88, 1.95, 1.96]}, "guest_off_its_site_Å": 0.29, "largest_move_of_a_host_atom_Å": 0.76, "the_cell's_moment_μB": 0, "highest_filled_orbital": {"eV": -0.04, "percent_on_the_guest": 0}, "lowest_empty_orbital": {"eV": 5.38, "percent_on_the_guest": 1}}, "0": {"is_settled": false, "nearest_atoms_Å": {"O": [1.87, 1.87, 1.92, 1.92, 1.97, 1.97]}, "guest_off_its_site_Å": 0.01, "largest_move_of_a_host_atom_Å": 0.16, "the_cell's_moment_μB": 0, "highest_filled_orbital": {"eV": 0.01, "percent_on_the_guest": 0}, "lowest_empty_orbital": {"eV": 5.52, "percent_on_the_guest": 1}}}}}, "structure": {"host": {"relaxed_in": "r²SCAN", "relaxed_by": "our DFT code", "cell": {"a": 6.133, "c": 8.615}, "sites": [["Zn", "4a", 0, 0.225, 0], ["Zn", "4c", 0.2538, 0.2538, 0.375], ["Sn", "4b", 0.5, 0.2339, 0], ["O", "8d", 0.0103, 0.2554, 0.7561], ["O", "8d", 0.2574, 0.4776, 0.9901]], "starting_structure": "a calculated one from the Alexandria database"}, "defect_in_r²SCAN": {"supercell_vectors_Å": [[6.133, 6.133, -8.615], [6.133, -6.133, -8.615], [-6.133, 6.133, -8.615]], "the_16_nearest_atoms_from_the_guest_by_charge_Å": {"+1, not settled": [["O", 1.38, -1.27, 0.01], ["O", -1.4, -1.26, -0.02], ["O", 0.08, 0.14, 1.93], ["O", -0.13, 0.16, -1.93], ["O", 1.32, 1.45, 0.04], ["O", -1.51, 1.4, -0.04], ["Zn", 1.63, -1.42, 2.11], ["Zn", 3.02, -0.05, -0.03], ["Zn", -3.02, 0.03, 0.01], ["Zn", -1.63, -1.44, -2.1], ["Sn", 1.58, 1.63, 2.11], ["Sn", -1.6, 1.64, -2.13], ["Zn", -1.5, -2.94, 1.07], ["Zn", 1.48, -2.94, -1.07], ["Zn", -1.5, 0.15, 3.19], ["Zn", 1.49, 0.15, -3.2]], "0": [["O", 1.38, -1.29, 0.02], ["O", -1.38, -1.29, -0.01], ["O", -0.09, 0.12, -1.93], ["O", 0.09, 0.11, 1.94], ["O", 1.39, 1.41, 0.05], ["O", -1.39, 1.41, -0.05], ["Zn", -3.02, -0.07, 0.03], ["Zn", 3.02, -0.08, -0.02], ["Zn", -1.64, -1.45, -2.1], ["Zn", 1.64, -1.45, 2.11], ["Sn", -1.59, 1.59, -2.11], ["Sn", 1.59, 1.59, 2.12], ["Zn", 1.48, -2.97, -1.06], ["Zn", -1.48, -2.97, 1.06], ["Zn", 1.5, 0.1, -3.2], ["Zn", -1.5, 0.1, 3.2]]}}}, "notes": {"on all the methods": ["Charges from +2 to −2 were calculated, in a supercell of 112 atoms whose images lie 12.2 Å apart. There, at one mean-value k-point, away from Γ, VASP relaxed 44 defect structures with PBEsol, and then, with r²SCAN, the best at each charge that the defect held. A relaxation stops, often at its first step in the second functional, once it is predicted to gain under 4 meV more in the first or 8 meV in the second (16 after its first step), and that gain is counted. One that runs out of steps may have up to 50 meV left. The size correction (after Kumagai and Oba) uses a static permittivity of 10.9. Of the structures in PBEsol, 16 began from random distortions, at charges of +2 and 0, and twelve of these came to no usable end. Where PBEsol left other forms near the best there, the lowest few were relaxed in r²SCAN too. That stage found no clearly lower state that is counted.", "An electron that might trap itself beside it wasn't sought.", "Every value leaves out spin–orbit coupling, which in r²SCAN hardly changes the host's gap.", "The host was relaxed with its symmetry kept. On a coarser k-mesh that both codes took, VASP's gap with the supercell's PAW files differs from our DFT code's in HSE06 by −0.052 eV (−1.6%), and in DD-RSH-CAM by −0.070 eV (−1.5%). The conduction-band bottom is set by our DFT code's gap, so depths below it from VASP's cells would change by as much against VASP's own.", "DD-RSH-CAM's share of exact exchange comes from the electronic permittivity in r²SCAN, and wasn't made self-consistent. Fitted to the screening in the random-phase approximation on r²SCAN's bands, its inverse range is 1.46 Å⁻¹.", "The search can still miss a lower structure. In 91 settled defects of a random sample, twelve further random starting structures at each charge that they held lowered the least energy at some Fermi level by over 0.1 eV in 11, in r²SCAN's first supercell. The median of those falls was 0.4 eV (17% of the gap), and the largest 1.9 eV. Counting unstable charges too, 27 of 424 states fell by over 0.1 eV. This record's values include no such further random structures.", "To scale any error here, 0.1 eV is 3.1% of this crystal's gap in HSE06. The tests and other runs of ours that the methods' notes cite mostly used earlier builds of the programs."], "on r²SCAN": ["Aligned by the mean electrostatic potential, HSE06's valence-band top lies 0.96 eV below r²SCAN's, and its conduction-band bottom 0.30 eV above r²SCAN's, whose gap is 2.01 eV with the supercell's settings. Unless it is said below, a deep level stays put while those edges move, so its depth changes by that edge's shift.", "With r²SCAN, VASP also relaxed the states that are stable or nearly so in a larger supercell, of 280 atoms whose images lie 16.2 Å apart, and corrected them likewise. That changed their energies by −0.04 eV at +2, −0.02 eV at +1 with the hole trapped and −0.02 eV at 0. The results include those changes, while the structures and the relaxation that follows a capture are the first cell's. Any other charge takes the change of the nearest one that was repeated without a trapped carrier. Counting from the valence-band top, the first cell alone gave (+1/0) at 0.47 eV. Not all of that is settled.", "At a charge of 0, it has 6 O at 1.89 to 1.98 Å, where Sn had 6 O at 2.03 to 2.11 Å. At a charge of +1 the defect has the localised hole. 31% of its orbital is on one Zn, with 53% in all on four O nearby. The Zn's 6 bonds to O, of 2.05 to 2.24 Å, change by between −0.15 and +0.03 Å.", "At a charge of +2 it or the atoms near it can rearrange, but the best such structure that was found misses being stable by 0.23 eV where it comes nearest: it has 6 O at 1.85 to 1.99 Å, where Sn had 6 O at 2.03 to 2.11 Å, and lies 0.3 Å off the site, and 2 O atoms have moved 0.7 Å off their sites, and two O have formed a bond of 1.56 Å.", "These energies put the crystal 7 meV per atom above its competing phases of other formulas, which is within the functional's error, so it is taken as level with them, which narrows the chemical potentials' range or fixes them.", "The following capture's numbers are only for information, and aren't settled, since the energy of one of its two charges isn't. At a charge of +1 the defect can capture an electron from the conduction-band bottom, which frees 2.80 eV. The atoms then move, by 1.6 amu^½ Å in mass-weighted distance, and give 0.67 eV to phonons, so the emission peaks at 2.12 eV. Of that relaxation, 0.26 eV is the correction for the cell's size, mostly for the ions' polarisation beyond it. The motion and its forces are only those within the cell. By the forces that set off that motion, the phonons' mean energy is 61 meV, and so the Huang–Rhys factor is 11. That makes the band 0.48 eV wide at half its height in the cold, and 0.52 eV at 300 K. The two states' parabolas cross 1.7 eV up, which is the classical barrier to capture without light. Any error in HSE06's gap passes into these energies.", "A hole traps itself beside it by 0.48 eV, and in the perfect crystal by 0.42 eV, so the defect hardly binds it, and the energy and levels at a charge of +1 aren't counted.", "These numbers aren't settled, and are only for information. With the Fermi level at the valence-band top, the formation energy came out at −0.07 eV at a charge of +2 and −0.30 eV at +1. A localised carrier's energy is from an orbital of the distorted cell without it, and moves with its band edge from r²SCAN to HSE06. Counted from the valence-band top, the runs put the level (+1/0) at 0.48 eV.", "O₂ is taken as no richer than at 1000 K and 1 bar, and all else is at 0 K.", "In GaN, two holes that spread as far over their neighbours as this one still came out about 0.2 eV too deep, or 6% of its gap, in the larger supercell. HSE06 often makes so wide a gap too narrow, by a few tenths of an eV or, in the widest, by over 2 eV, so levels may lie further from one edge or both than is given, and one just inside the true gap may be missed. The edges' error also passes into the formation energies of charged states, and of those with a shallow or localised carrier.", "The chemical potentials rest on energies at 0 K in r²SCAN, by our DFT code, of the elements, the host and any competing phases, each relaxed within its symmetry and searched for lower magnetic states in small cells. Those phases were picked from lists of known and predicted crystals by earlier calculations and learned potentials' estimates, so one may have been missed. Unmeasured cells that seem to be only the host with a little of the guest weren't counted.", "The formation energy depends only on the difference between the two chemical potentials, and other pairs may give the same.", "Only the nearest neighbours are listed, so longer bonds may be left out."], "on HSE06": ["Our DFT code then relaxed the perfect cell and four of the defect's structures in HSE06, on the same lattice. The perfect cell's atoms moved by up to 0.02 Å, which gained 0.13 eV, and the defect's structures were given the same moves beforehand. The valence-band top and the gap of 3.31 eV are HSE06's by our DFT code for the crystal's own cell, whose atoms were relaxed likewise, but on a k-mesh and with its symmetry kept. That widened the gap by 0.04 eV.", "At each structure's end our DFT code searched for a lower electronic state, with the net spin free. The atoms were held in that search, so it can miss a state that is lower only once they have moved. For the states that count it found none more than 0.03 eV lower.", "At a charge of +1 the defect was also relaxed from the structure and spin that it has in DD-RSH-CAM, which gave the state that counts, whose gain on relaxing is from there.", "With r²SCAN, VASP also relaxed the states that are stable or nearly so in a larger supercell, of 280 atoms whose images lie 16.2 Å apart, and corrected them likewise. That changed their energies by −0.04 eV at +2, −0.02 eV at +1 and −0.02 eV at 0. HSE06 wasn't run in that cell, and its energies at those charges are given the same changes. Any other charge takes the change of the nearest one that was repeated without a trapped carrier. Where its own hole is spread and not trapped, that state takes the change of the one without it.", "Its levels in HSE06 aren't settled, since the study in r²SCAN, with self-interaction taken out, traps a hole on it, and the hybrid binds it less than that study does, and by under 0.6 eV if at all, starting from a structure from that study.", "Counting from the valence-band top, the study from r²SCAN's energies, in HSE06's gap of 3.27 eV on r²SCAN's structure, has (+1/0) at 0.48 eV. That study's energy at a charge of +1 isn't plain r²SCAN's, whose self-interaction tends to spread a carrier. The trapped hole's energy is taken from its orbital, as calculated in the same structure without that carrier. Not all of that study's levels are settled.", "These further numbers aren't settled. By HSE06's own states, at +2, +1 and 0, the metastable (+1/0) lies 0.08 eV above the valence-band top, and (+2/0) lies 0.28 eV above the valence-band top."], "on DD-RSH-CAM": ["Our DFT code then relaxed the perfect cell and three of the defect's structures in DD-RSH-CAM, on the same lattice. The perfect cell's atoms moved by up to 0.04 Å, which gained 0.55 eV, and the defect's structures were given the same moves beforehand. The valence-band top and the gap of 4.78 eV are DD-RSH-CAM's by our DFT code for the crystal's own cell, whose atoms were relaxed likewise, but on a k-mesh and with its symmetry kept. That widened the gap by 0.08 eV. DD-RSH-CAM's share of exact exchange falls from 100% at short range to 24% at long range, which is the inverse of the crystal's electronic permittivity, and is half way between at 0.3 Å.", "The study in r²SCAN has these doubts. A hole traps itself beside it by 0.48 eV, and in the perfect crystal by 0.42 eV, so the defect hardly binds it, and the energy and levels at a charge of +1 aren't counted. The hybrid started only from its structures, so a level beside a charge of +1 isn't settled here either.", "At each structure's end our DFT code searched for a lower electronic state, with the net spin free. The atoms were held in that search, so it can miss a state that is lower only once they have moved. For the states that count it found none more than 0.03 eV lower.", "With r²SCAN, VASP also relaxed the states that are stable or nearly so in a larger supercell, of 280 atoms whose images lie 16.2 Å apart, and corrected them likewise. That changed their energies by −0.04 eV at +2, −0.02 eV at +1 and −0.02 eV at 0. DD-RSH-CAM wasn't run in that cell, and its energies at those charges are given the same changes. Any other charge takes the change of the nearest one that was repeated without a trapped carrier. Where its own hole is spread and not trapped, that state takes the change of the one without it.", "As the Fermi level rises through the gap, the defect's charge seems to go from +2 to 0. (+2/0) isn't settled, and came out 1.39 eV above the valence-band top and 3.39 eV below the conduction-band bottom. It takes more than one electron at once, but there the charge +1 lies 0.09 eV higher, so near that a negative U isn't shown. No negative state was found to be stable in the gap.", "Counting from the valence-band top, the study from r²SCAN's energies, in HSE06's gap of 3.3 eV, has (+1/0) at 0.48 eV. That puts (+1/0) 2.80 eV below HSE06's conduction-band bottom. That study's energy at a charge of +1 isn't plain r²SCAN's, whose self-interaction tends to spread a carrier. The trapped hole's energy is taken from its orbital, as calculated in the same structure without that carrier. Not all of that study's levels are settled.", "At a charge of 0, it has 6 O at 1.87 to 1.97 Å, where Sn had 6 O at 2.01 to 2.09 Å. At a charge of +2, it has 6 O at 1.82 to 1.96 Å, where Sn had 6 O at 2.01 to 2.09 Å, and lies 0.3 Å off the site, and 2 O atoms have moved 0.8 Å off their sites, and two O have formed a bond of 1.48 Å.", "The defect's own relaxation in DD-RSH-CAM gained 0.07 eV at +2, 0.63 eV at +1 and 0.02 eV at 0. With self-interaction taken out, the study in r²SCAN traps a hole 0.48 eV from the valence-band top, at a charge of +1. Methods can differ by half an eV or more on such a carrier, even on one structure.", "The following capture's numbers are only for information, and aren't settled, since one of its two states isn't counted as stable. At a charge of +2 the defect can capture an electron from the conduction-band bottom, which frees 3.30 eV. Its luminescence isn't settled, since with the atoms held the charge of +1 didn't stay on the defect, so these numbers are only for information. The atoms then move, by 7.7 amu^½ Å in mass-weighted distance, and give 3.37 eV to phonons, which is more than that, so it gives off no light. Of that relaxation, 0.29 eV is the correction for the cell's size, mostly for the ions' polarisation beyond it. The motion and its forces are only those within the cell. By the forces that set off that motion, the phonons' mean energy is 3 meV, and so the Huang–Rhys factor is 1294. The two states' parabolas cross 0.00 eV up, which is the classical barrier to capture without light. Any error in DD-RSH-CAM's gap passes into these energies. This capture is at the level (+2/+1), 1.47 eV above the valence-band top and 3.30 eV below the conduction-band bottom. That isn't among the levels above, since the state at a charge of +1 misses being stable by 0.09 eV where it comes nearest. In that state, with one unpaired electron and 88% of the atoms' spin on one O, it has 6 O at 1.85 to 2.00 Å, where Sn had 6 O at 2.01 to 2.09 Å.", "In our tests on oxides of Zn, Cd or main-group metals, DD-RSH-CAM's gap was usually wider than the measured one, in nine of them by 0.7 eV on average. So this gap may be too wide, and levels may lie nearer one edge or both than is given.", "At a charge of +2, some of the holes are in a bond between the host's own O atoms. In DD-RSH-CAM the lowest such bond that we found in the perfect crystal, calculated likewise, has its own level (+2/0) 1.11 eV above the valence-band top.", "This Ge has no valence electron left to give once the defect's charge is 0, so at +2 the further holes are on the host's atoms.", "Only the nearest neighbours are listed, so longer bonds may be left out."]}, "run_times": ["HSE06 single point, with a search for lower states, in our DFT code (112 atoms): 18 s on one H100.", "HSE06 relaxation, with a search for lower states, in our DFT code (112 atoms): 21 s on one H200.", "HSE06 band edges of the host in our DFT code (28 atoms): 30 s on 16 vCPUs (AMD EPYC).", "HSE06 relaxation of the host's own cell in our DFT code (28 atoms): 87 s on 8 vCPUs (AMD EPYC).", "HSE06 band edges of the host in our DFT code (28 atoms): 61 s on 8 vCPUs (AMD EPYC).", "HSE06 relaxation, with a search for lower states, in our DFT code, 4 runs (112 atoms): 600 to 1,993 s each on 16 vCPUs (Intel Xeon).", "DD-RSH-CAM single point, with a search for lower states, in our DFT code, 2 runs (112 atoms): 419 to 533 s each on 16 vCPUs (AMD EPYC, Intel Xeon).", "DD-RSH-CAM relaxation, with a search for lower states, in our DFT code, 4 runs (112 atoms): 544 to 5,254 s each on 16 vCPUs (AMD EPYC, Intel Xeon).", "DD-RSH-CAM band edges of the host in our DFT code (28 atoms): 41 s on 16 vCPUs (AMD EPYC).", "DD-RSH-CAM relaxation of the host's own cell in our DFT code (28 atoms): 169 s on 8 vCPUs (Intel Xeon).", "DD-RSH-CAM band edges of the host in our DFT code (28 atoms): 123 s on 8 vCPUs (AMD EPYC).", "r²SCAN single point, with a search for lower states, in our DFT code, 3 runs (112 atoms): 40 to 63 s each on 16 vCPUs (Intel Xeon).", "r²SCAN single point of a reference in our DFT code, 2 runs (2 atoms): 3 to 4 s each on 8 vCPUs (AMD EPYC)."]}